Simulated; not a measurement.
{"formula": "Ca5Ga2Sb6", "space_group": "Pbam", "property": "point defect", "of": {"defect": "Sb vacancy", "site": ["Sb", "4h", 0.0242, 0.4002, 0.5]}, "method": {"name": "DD-RSH-CAM supercell at one k-point, with the atoms held where r²SCAN+rVV10 left them after a search in PBEsol, and corrected for its size", "program": "Our DFT code for the hybrid's energies, with VASP 6.6.1 for the search and the defect's orbitals, our DFT code for the band gap and the permittivities, and pydefect 0.10.1 for the correction", "known_error": "This sort of defect wasn't checked systematically, but donors' levels deeper than 0.1 eV were 0.4 eV from measured ones on average, and anion vacancies' 0.2 eV. Those checks against measurement, and any on this hybrid's levels in the notes, took its energies from VASP, and weren't repeated with our DFT code's, which are used here."}, "notes": ["The remaining notes are on the crystal's structure and ground state.", "The ground state's band edges weren't searched for again with spin–orbit coupling, so its gap with that may be too wide. The ground state's two gaps alone don't show whether spin–orbit coupling has inverted the bands."], "caution": "Some of these results are doubtful; see the notes after them.", "values": {"host_band_gap_eV": 0.34, "stable_charges": [1, -1], "further_charges_may_be_stable": true, "transition_levels": [{"charges": "+1/-1", "above_valence_band_eV": 0.13, "below_conduction_band_eV": 0.21}]}, "structure": {"cell": {"a": 12.056, "b": 13.959, "c": 4.439}, "sites": [["Ca", "2a", 0, 0, 0], ["Ca", "4g", 0.0914, 0.2475, 0], ["Ca", "4g", 0.1726, 0.516, 0], ["Ga", "4h", 0.1704, 0.7113, 0.5], ["Sb", "4g", 0.1624, 0.8219, 0], ["Sb", "4h", 0.0242, 0.4002, 0.5], ["Sb", "4h", 0.1553, 0.0922, 0.5]], "relaxed_in": "r²SCAN+rVV10", "starting_structure": "a calculated one from the Materials Project"}, "ground_state": {"method": "r²SCAN+rVV10", "program": "our DFT code", "energy_above_hull_meV_per_atom": 0, "magnetic_order": "none"}, "notes_on_the_results": {"notes": ["Those differ slightly, which adds to the error of any difference between the runs, and can by itself fail a check.", "Charges from +3 to −1 were calculated, in a supercell of 78 atoms whose images lie 12.1 Å apart. There, at one mean-value k-point, away from Γ, VASP relaxed 13 defect structures with PBEsol, and then, with r²SCAN+rVV10, the best at each charge that the defect held. A relaxation stops, often at its first step in the second functional, once it is predicted to gain under 4 meV more in the first or 8 meV in the second, and that gain is counted. One that runs out of steps may have up to 50 meV left. The size correction (after Kumagai and Oba) uses a static permittivity of 17 to 21 by axis, from our DFT code's perturbation theory with r²SCAN. That functional gives this crystal a direct gap of only 0.14 eV, so the permittivity is a rough one, from a coarse k-mesh that avoids the points of high symmetry. Of three sites it is on the one that is lowest at a charge of +1, by 0.78 and 0.83 eV in PBEsol. Its other charges were started only there, and on another site its levels may differ.", "VASP then ran DD-RSH-CAM on three of the defect's structures and on the perfect cell, with the atoms held. Those are the states that were stable in r²SCAN or might become so, and the hybrid hasn't tested any other charge. The valence-band top is the perfect cell's highest level, moved by r²SCAN's step from its k-point to the true top, and the gap of 0.3 eV is DD-RSH-CAM's by our DFT code. These values leave out spin–orbit coupling, which narrows the ground state's gap by 0.04 eV. DD-RSH-CAM's share of exact exchange falls from 100% at short range to 7% at long range, which is the inverse of the crystal's electronic permittivity, and is half way between at 0.4 Å. Our DFT code then ran each of VASP's DD-RSH-CAM supercells again, with its own PAW files, starting from VASP's spins, and sought no other spin. The hybrid's energies and forces, the potentials for its size corrections and the perfect cell's levels are all our DFT code's. VASP's runs give only the shapes and heights of the defect's orbitals, which decide whether a state counts, and the atoms' shares of the spin.", "As the Fermi level rises through the gap, the defect's charge goes from +1 to −1. (+1/−1) lies 0.13 eV above the valence-band top and 0.21 eV below the conduction-band bottom. It takes more than one electron at once, but there the charge 0 lies 0.04 eV higher, so near that a negative U isn't shown.", "Counting from the valence-band top, the study from r²SCAN+rVV10's energies, in HSE06's gap of 0.4 eV, has (+1/−1) at 0.09 eV. That puts (+1/−1) 0.28 eV below HSE06's conduction-band bottom.", "At a charge of +1, its nearest Ga (at first 2.82 Å away) moves about 0.5 Å outwards, its nearest Sb (at first 2.85 Å away) moves about 0.45 Å inwards, and its 4 nearest Ca (at first 3.18 to 3.28 Å away) move about 0.1 Å outwards. At a charge of −1, its nearest Ga (at first 2.82 Å away) moves about 0.5 Å inwards, its nearest Sb (at first 2.85 Å away) moves about 0.3 Å inwards, and its 4 nearest Ca (at first 3.18 to 3.28 Å away) move by under 0.05 Å on average.", "The remaining notes are on the crystal's structure and ground state.", "In r²SCAN+rVV10, a gap as narrow as this crystal's is often half the real one, or less."]}, "run_times": {"this_property": ["Our DFT code, r²SCAN DFPT permittivity and Born charges with their ground state (26 atoms, 81 k-points, further k-points of its own for the field's response): 5.3 min on 16 vCPUs (AMD EPYC).", "Our DFT code, RPA@r²SCAN dielectric matrix at one q-point with its ground state (26 atoms, 2 k-points, 3,117 empty bands, 100 eV screening cutoff): 6.6 min on 16 vCPUs (AMD EPYC).", "Our DFT code, DD-RSH-CAM single point (26 atoms, 12 k-points): 6.0 min on 32 vCPUs (AMD EPYC).", "Our DFT code, DD-RSH-CAM's screened stand-in single point with band energies, 3 runs (26 atoms, 12 k-points): from 5.4 min (bands at 3 k-points) to 9.4 min (bands at 7 k-points) on 32 vCPUs (AMD EPYC), summing to 24 min.", "Our DFT code, r²SCAN single point (26 atoms, 12 k-points): 32 s on 4 vCPUs (AMD EPYC).", "Our DFT code, r²SCAN single point (26 atoms, 81 k-points): 24 s on 16 vCPUs (AMD EPYC).", "Our DFT code, r²SCAN single point with band energies, 4 runs (26 atoms, 40 k-points): from 21 s (bands at 7 k-points) to 43 s (bands at 71 k-points) on 16 vCPUs (AMD EPYC), summing to 1.8 min.", "Our DFT code, HSE06 single point with band energies, 3 runs (26 atoms, 12 k-points): from 6.2 min (bands at 3 k-points) to 8.9 min (bands at 6 k-points) on 32 vCPUs (AMD EPYC), summing to 22 min.", "Our DFT code, r²SCAN single point with band energies (26 atoms, 32 k-points, bands at 4 k-points): 18 s on 16 vCPUs (AMD EPYC).", "Our DFT code, r²SCAN DFPT permittivity and Born charges with their ground state (26 atoms, 12 k-points): 11 min on 16 vCPUs (AMD EPYC).", "Our DFT code, r²SCAN DFPT Γ-point phonons with their ground state (26 atoms, 12 k-points): 43 min on 16 vCPUs (AMD EPYC).", "pydefect, finite-size charge corrections, 14 runs: 2 to 3 s each on 4 vCPUs (AMD EPYC), summing to 41 s.", "pydefect, finite-size charge corrections, 2 runs: 2 s each on 16 vCPUs (AMD EPYC).", "Our DFT code, DD-RSH-CAM single point of a supercell, 4 runs (1 k-point): from 83 s (78 atoms) to 4.9 min (77 atoms, spin-polarised) on 16 vCPUs (Intel Xeon), summing to 11 min.", "Its runs, timed or not, include those on the perfect crystal, and the semilocal search for the defect's structures."]}}